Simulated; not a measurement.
{"material": "amorphous SiO₂/largely crystalline HfO₂ with an oxide layer of 50% Gd and 50% Y", "family": "dipole layers between amorphous silica and largely crystalline hafnia", "design": {"dopant": "Y", "codopant": "Gd", "share": 50}, "added_cations_1e14_per_cm2": {"Gd": 3.63, "Y": 3.63}, "method": "Learned potentials made this structure. NEP89 quenched the two films, and PET-MAD relaxed them, and then, with every mass set to 25 u, melted the middle of the stack at 5000 K, held it at 3200 K for 4.5 ps, cooled it to 1400 K in 9 ps and then to 100 K, and relaxed it. r²SCAN in VASP at 420 eV (PAW, Γ point, dipole correction) then relaxed it for up to 12 steps, towards 0.12 eV/Å. Atoms tagged 0 stayed where the potentials put them, and those tagged 2 moved as one body. A threshold shift is the vacuum step of a blank, which is the same stack with a layer of HfO₂, less this stack's. The learned potential is poor for open 4f shells, so it melted Y in place of Gd, and only the DFT relaxation tells the two apart. There Gd is trivalent, with its 4f electrons held in the core, so their levels are left out of the gap. Our DFT code has no PAW file of Eu, Gd or Yb with 4f in the core, so VASP calculated these cells. The undoped ones are our DFT code's.", "check_against_measurements": "This method missed its check: for six elements, differences between mean shifts were 0.32 V off, where 0.25 was allowed and predicting no change gives 0.44. That supports a large change's direction, and not its size. The other quantities are unchecked. Measured with Gd alone, in other stacks: about −0.35 V from a cap of unknown dose, though +0.11 V without the gate's silicon overlayer (Caraveo-Frescas et al., Applied Physics Letters, 2012). Measured with Y alone, in other stacks: −0.14 V for 0.1 nm of its oxide, and −0.22 V for 0.7 nm (Zheng et al., IEEE Transactions on Electron Devices, 2022).", "limits": "There is no silicon channel, gate metal or fixed charge, and the layer was put at the interface by hand. The potentials have no explicit long-range electrostatics. PET-MAD's energies favour large dipoles more than r²SCAN's do, so it probably exaggerates differences between layers. The slab's free faces can set its gap. The melt's height is fixed by an assumed volume for each oxide, which the added thickness mostly repeats.", "note": "This is one small glass. Its step scatters from glass to glass by 0.6 to 1.2 V, depending on the layer, so only the mean of many is a prediction. A state's shares are of its weight inside VASP's PAW spheres, and another division would give other shares.", "zero_of_the_shifts": "The blank only adds HfO₂ to HfO₂, which should shift nothing, yet its vacuum step lies 0.26 ± 0.05 V from that of the stack with no layer, for an unknown cause. So the zero of these shifts is unsure by about that much, and those from the blank were mostly more negative than the measured ones.", "threshold_shift_of_all_cells_V": {"mean": -0.5, "standard_error": 0.072, "cells": 128, "mean_from_the_stack_with_no_layer": -0.236}, "r2SCAN": {"vacuum_step_hafnia_less_silica_eV": -1.587, "slab_gap_eV": 3.935, "highest_filled_state_shares": {"Si": 0.0, "O": 0.94, "Hf": 0.0, "Y": 0.01, "Gd": 0.04}, "lowest_empty_state_shares": {"Si": 0.0, "O": 0.14, "Hf": 0.86, "Y": 0.0, "Gd": 0.0}, "threshold_shift_V": -0.435, "largest_force_left_eV_per_angstrom": 0.089, "dopants": {"Gd": {"effective_coordination_number": 5.45, "oxygen_bond_angstrom": 2.309, "share_of_its_oxygens_on_Si": 0.5, "share_of_its_oxygens_on_Hf": 0.5}, "Y": {"effective_coordination_number": 5.46, "oxygen_bond_angstrom": 2.292, "share_of_its_oxygens_on_Si": 0.43, "share_of_its_oxygens_on_Hf": 0.57}}, "Si_O_Si_bridges": 42, "oxygens_on_one_Si": 12, "O_O_bonds": 0}, "structure_from_the_learned_potentials": {"cell_angstrom": [10.5, 10.5, 29.0], "elements": "Si O Si O Si O Si Si O O O Si O Si O O O Si O O O O Si O Si O O O O Si O O O O O O Si Si Si Si Si O O O O O Si O O O O O O O O O Si O O O Si Si O O O Si O Si O O Si Si O O Hf Hf O O Hf O Hf O O O O Hf Hf O Hf O Hf O O Hf O O O O O Hf O Hf O O O O Hf O O O O Hf O O Hf O O Hf Hf O O Hf O Hf Hf O Hf O O O Hf O O O Hf O O O O O O Hf Hf O O O Y O O Y O Gd Y O O O Gd O O O Gd Gd O Y", "tags": "01010000111111011111110110011001001011101000011110000010000101001101001012122112212112211222111221112121111122121111221112221212122122122212122211111111111111111111", "positions_angstrom": [[3.743, 9.258, 7.213], [3.797, 3.29, 10.792], [0.996, 9.025, 6.372], [6.199, 2.461, 10.79], [5.669, 6.847, 7.38], [3.729, 0.395, 7.427], [1.188, 6.043, 6.053], [9.689, 3.949, 5.821], [8.65, 9.016, 12.565], [3.039, 9.168, 12.177], [1.333, 8.594, 16.593], [8.699, 1.335, 9.312], [1.214, 7.654, 10.027], [1.458, 6.271, 10.772], [6.398, 7.084, 8.805], [1.42, 6.828, 12.366], [2.232, 4.071, 12.555], [0.372, 8.363, 15.28], [0.446, 5.163, 10.038], [8.572, 0.326, 10.581], [4.809, 4.837, 12.703], [1.16, 2.692, 14.301], [3.985, 4.706, 6.174], [6.773, 7.391, 13.422], [2.374, 2.576, 13.234], [5.349, 4.508, 5.248], [6.988, 3.467, 7.082], [8.749, 2.845, 9.936], [2.25, 1.248, 12.307], [10.188, 5.199, 8.487], [9.614, 4.097, 7.448], [9.784, 0.864, 12.867], [8.946, 6.193, 8.771], [3.477, 3.138, 6.412], [3.01, 5.761, 10.733], [4.702, 2.614, 8.494], [3.568, 4.596, 11.71], [8.115, 7.464, 12.528], [4.743, 2.214, 10.085], [4.295, 1.884, 7.11], [7.536, 3.497, 10.819], [2.595, 9.152, 6.064], [4.532, 5.652, 7.424], [8.241, 4.316, 5.116], [0.747, 9.041, 7.983], [4.189, 0.746, 10.607], [2.304, 8.032, 13.151], [7.821, 7.231, 10.942], [1.216, 8.982, 13.993], [8.18, 1.117, 6.078], [0.695, 7.567, 5.705], [9.844, 1.242, 8.087], [0.072, 10.287, 5.884], [0.232, 5.026, 5.235], [1.803, 10.233, 10.151], [2.716, 5.594, 5.649], [6.854, 4.629, 5.93], [5.634, 1.477, 6.297], [7.288, 1.22, 8.488], [7.807, 3.584, 12.379], [9.772, 1.103, 6.436], [8.518, 0.119, 12.254], [5.046, 8.304, 6.877], [3.22, 8.6, 8.606], [7.077, 4.853, 10.07], [7.577, 6.344, 9.653], [6.85, 6.189, 6.44], [1.747, 8.906, 9.223], [0.929, 5.877, 7.664], [10.278, 2.436, 5.637], [2.851, 0.086, 11.338], [7.044, 1.832, 6.992], [8.677, 1.484, 15.612], [2.993, 3.119, 21.871], [5.636, 1.273, 18.019], [1.744, 6.61, 23.458], [5.848, 4.865, 23.882], [1.169, 3.472, 18.856], [3.164, 10.09, 19.784], [0.598, 4.861, 23.884], [1.745, 3.113, 23.458], [1.416, 4.673, 16.331], [8.242, 3.112, 21.872], [6.92, 1.376, 19.626], [6.702, 4.833, 19.984], [9.656, 8.361, 22.354], [6.994, 3.113, 23.458], [6.505, 6.423, 18.049], [2.868, 2.898, 19.747], [0.6, 8.361, 23.878], [4.407, 8.365, 22.354], [5.522, 10.114, 22.068], [3.983, 2.768, 18.047], [5.216, 4.93, 18.225], [5.939, 8.334, 16.028], [0.6, 1.363, 23.881], [8.242, 6.616, 21.871], [9.402, 1.467, 20.255], [7.166, 0.598, 13.139], [7.937, 6.52, 19.702], [3.041, 4.866, 23.83], [10.426, 4.821, 17.777], [0.27, 6.609, 22.068], [6.573, 3.352, 17.922], [1.785, 8.608, 19.683], [3.826, 4.864, 19.89], [8.127, 10.118, 19.668], [9.357, 8.344, 20.25], [0.272, 3.113, 22.068], [2.991, 10.112, 21.87], [9.658, 10.265, 18.325], [9.657, 4.861, 22.355], [4.222, 1.368, 20.254], [9.32, 4.821, 20.169], [0.14, 1.546, 18.472], [3.982, 7.018, 18.091], [8.292, 1.366, 23.829], [1.743, 10.111, 23.455], [5.677, 8.373, 17.961], [1.768, 1.081, 19.582], [4.247, 8.358, 20.273], [9.657, 1.364, 22.354], [5.849, 1.363, 23.883], [6.993, 6.614, 23.457], [7.948, 3.213, 19.796], [3.042, 8.363, 23.828], [2.854, 6.863, 19.748], [3.041, 1.365, 23.823], [6.954, 8.381, 19.624], [8.288, 4.864, 23.826], [4.407, 4.864, 22.355], [9.171, 3.054, 18.097], [8.292, 8.364, 23.83], [8.241, 10.115, 21.872], [7.796, 3.135, 16.238], [5.521, 3.114, 22.069], [2.992, 6.614, 21.871], [5.85, 8.366, 23.881], [6.092, 1.458, 16.08], [0.268, 10.112, 22.068], [1.39, 6.274, 18.461], [4.409, 1.363, 22.352], [6.995, 10.114, 23.459], [5.521, 6.615, 22.067], [9.164, 6.362, 13.056], [4.282, 5.041, 16.383], [2.747, 3.006, 16.144], [6.654, 4.083, 14.912], [0.434, 6.762, 15.203], [6.075, 2.655, 13.361], [6.969, 10.107, 17.786], [10.337, 5.013, 14.112], [0.08, 8.236, 18.411], [1.152, 1.519, 16.754], [9.52, 9.235, 15.429], [3.747, 2.49, 14.111], [0.053, 0.806, 14.806], [4.356, 10.122, 18.139], [3.292, 7.246, 14.203], [9.246, 6.476, 18.134], [2.536, 6.578, 16.345], [7.302, 10.06, 15.398], [9.294, 4.476, 15.986], [5.492, 6.13, 14.446]]}, "structure_after_r2SCAN": {"cell_angstrom": [10.5, 10.5, 29.0], "elements": "Si O Si O Si O Si Si O O O Si O Si O O O Si O O O O Si O Si O O O O Si O O O O O O Si Si Si Si Si O O O O O Si O O O O O O O O O Si O O O Si Si O O O Si O Si O O Si Si O O Hf Hf O O Hf O Hf O O O O Hf Hf O Hf O Hf O O Hf O O O O O Hf O Hf O O O O Hf O O O O Hf O O Hf O O Hf Hf O O Hf O Hf Hf O Hf O O O Hf O O O Hf O O O O O O Hf Hf O O O Y O O Y O Gd Y O O O Gd O O O Gd Gd O Y", "tags": "01010000111111011111110110011001001011101000011110000010000101001101001012122112212112211222111221112121111122121111221112221212122122122212122211111111111111111111", "positions_angstrom": [[3.743, 9.258, 7.213], [3.846, 3.205, 10.836], [0.996, 9.025, 6.372], [6.244, 2.446, 10.771], [5.669, 6.847, 7.38], [3.729, 0.395, 7.427], [1.188, 6.043, 6.053], [9.689, 3.949, 5.821], [8.826, 9.048, 12.48], [3.127, 9.101, 12.031], [1.386, 8.512, 16.322], [8.708, 1.34, 9.282], [1.219, 7.588, 9.966], [1.51, 6.197, 10.675], [6.398, 7.084, 8.805], [1.522, 6.733, 12.254], [2.258, 4.061, 12.468], [0.396, 8.223, 15.044], [0.455, 5.1, 10.008], [8.592, 0.267, 10.477], [4.847, 4.9, 12.621], [1.201, 2.598, 14.14], [3.985, 4.706, 6.174], [6.97, 7.586, 13.504], [2.413, 2.527, 13.076], [5.349, 4.508, 5.248], [6.988, 3.467, 7.082], [8.763, 2.839, 9.926], [2.281, 1.174, 12.2], [10.188, 5.199, 8.487], [9.614, 4.097, 7.448], [9.784, 0.974, 12.698], [8.946, 6.193, 8.771], [3.477, 3.138, 6.412], [3.055, 5.671, 10.57], [4.702, 2.614, 8.494], [3.62, 4.588, 11.642], [8.219, 7.526, 12.462], [4.796, 2.174, 10.068], [4.295, 1.884, 7.11], [7.567, 3.494, 10.827], [2.595, 9.152, 6.064], [4.532, 5.652, 7.424], [8.241, 4.316, 5.116], [0.747, 9.041, 7.983], [4.245, 0.687, 10.523], [2.381, 7.969, 12.989], [7.765, 7.31, 10.916], [1.22, 8.885, 13.761], [8.18, 1.117, 6.078], [0.695, 7.567, 5.705], [9.844, 1.242, 8.087], [0.072, 10.287, 5.884], [0.232, 5.026, 5.235], [1.788, 10.208, 10.111], [2.716, 5.594, 5.649], [6.854, 4.629, 5.93], [5.634, 1.477, 6.297], [7.288, 1.22, 8.488], [7.864, 3.543, 12.385], [9.772, 1.103, 6.436], [8.562, 0.128, 12.127], [5.046, 8.304, 6.877], [3.22, 8.6, 8.606], [7.112, 4.872, 10.112], [7.579, 6.363, 9.655], [6.85, 6.189, 6.44], [1.74, 8.871, 9.208], [0.929, 5.877, 7.664], [10.278, 2.436, 5.637], [2.905, 0.032, 11.235], [7.044, 1.832, 6.992], [8.709, 1.335, 15.419], [3.007, 3.03, 21.55], [5.679, 1.162, 17.7], [1.758, 6.522, 23.137], [5.861, 4.777, 23.561], [1.214, 3.374, 18.573], [3.169, 10.012, 19.48], [0.612, 4.773, 23.563], [1.759, 3.024, 23.137], [1.462, 4.569, 16.108], [8.256, 3.024, 21.551], [6.96, 1.268, 19.31], [6.743, 4.728, 19.704], [9.67, 8.272, 22.033], [7.008, 3.025, 23.137], [6.517, 6.336, 17.814], [2.904, 2.803, 19.463], [0.614, 8.273, 23.557], [4.421, 8.276, 22.032], [5.535, 10.026, 21.747], [4.049, 2.676, 17.794], [5.263, 4.816, 17.979], [5.828, 8.137, 15.842], [0.613, 1.275, 23.56], [8.255, 6.528, 21.55], [9.424, 1.382, 19.961], [7.171, 0.509, 12.973], [7.963, 6.427, 19.401], [3.054, 4.778, 23.509], [10.465, 4.735, 17.531], [0.284, 6.521, 21.747], [6.624, 3.231, 17.672], [1.818, 8.529, 19.336], [3.856, 4.764, 19.617], [8.145, 10.021, 19.358], [9.38, 8.246, 19.94], [0.286, 3.025, 21.746], [3.005, 10.024, 21.549], [9.682, 10.19, 18.05], [9.671, 4.773, 22.034], [4.244, 1.27, 19.959], [9.355, 4.724, 19.854], [0.171, 1.458, 18.226], [4.003, 6.897, 17.857], [8.305, 1.278, 23.508], [1.757, 10.023, 23.134], [5.646, 8.276, 17.777], [1.793, 1.006, 19.324], [4.269, 8.287, 19.956], [9.671, 1.275, 22.033], [5.863, 1.275, 23.562], [7.007, 6.526, 23.136], [7.97, 3.109, 19.501], [3.055, 8.275, 23.507], [2.849, 6.782, 19.461], [3.055, 1.276, 23.502], [6.986, 8.287, 19.363], [8.302, 4.776, 23.505], [4.421, 4.776, 22.034], [9.215, 2.954, 17.828], [8.306, 8.275, 23.509], [8.255, 10.026, 21.551], [7.892, 3.011, 16.035], [5.534, 3.025, 21.748], [3.006, 6.525, 21.55], [5.864, 8.278, 23.56], [6.1, 1.376, 15.764], [0.282, 10.024, 21.747], [1.387, 6.176, 18.217], [4.423, 1.275, 22.031], [7.009, 10.025, 23.138], [5.534, 6.527, 21.746], [9.225, 6.348, 12.866], [4.359, 4.944, 16.151], [2.77, 2.91, 15.949], [6.714, 4.043, 14.808], [0.48, 6.628, 14.976], [6.093, 2.541, 13.361], [6.961, 9.978, 17.5], [10.372, 4.86, 13.843], [0.082, 8.148, 18.091], [1.214, 1.393, 16.542], [9.523, 9.037, 15.256], [3.799, 2.438, 13.932], [0.112, 0.655, 14.62], [4.365, 10.049, 17.85], [3.389, 7.23, 14.029], [9.254, 6.375, 17.837], [2.603, 6.48, 16.087], [7.29, 9.773, 15.058], [9.363, 4.358, 15.753], [5.631, 6.14, 14.37]]}, "run_times": ["melt and quench of 2 cells with the learned potential PET-MAD, 64 runs (164 atoms): 1,919 to 4,267 s each on 4 vCPUs (AMD EPYC, Intel Xeon).", "r²SCAN relaxation in VASP, 128 runs (164 atoms): 941 to 3,904 s each on 16 vCPUs (AMD EPYC, Intel Xeon).", "HSE06 single point in VASP, 4 runs (164 atoms): 1,253 to 2,311 s each on 16 vCPUs (AMD EPYC, Intel Xeon)."]}